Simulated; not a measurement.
{"formula": "Sr2CuO2(CO3)", "space_group": "I4/m", "property": "relaxed structure and formation energy", "method": {"name": "r²SCAN", "program": "dft", "known_error": "On oxides and halides in our tests, it missed measured formation enthalpies by 0.07 eV per atom and volumes by 1% on average. Its competing phases and elements may have used any of our builds. Put on one zero, their energies agreed within 0.13 meV per atom in nine of ten, but about one magnetic run in fifty ended in another state."}, "notes": ["The hull is built from a list of measured and predicted phases of these elements, in the same method. Most of those were relaxed by a learned potential and then loosely by DFT, which in a few left the potential's cell as it was.", "In our tests the cohesive energies of 22 transition metals missed by 0.4 eV per atom on average, and a compound carries its elements' errors in proportion.", "A label such as Sr1 counts that element's sites, in the structure's order.", "r²SCAN can choose the wrong magnetic order, or give one to a crystal that really has none."], "caution": "Some of these results are doubtful; see the notes after them.", "structure": {"cell": {"a": 7.788, "c": 15.051}, "sites": [["Sr", "4e", 0, 0, 0.1284], ["Sr", "4e", 0, 0, 0.3518], ["Sr", "8g", 0, 0.5, 0.1356], ["Cu", "8f", 0.25, 0.25, 0.25], ["C", "8h", 0.2447, 0.2642, 0], ["O", "8h", 0.0783, 0.266, 0], ["O", "16i", 0.0001, 0.2499, 0.2397], ["O", "16i", 0.1744, 0.2367, 0.4258]], "relaxed_in": "r²SCAN", "before_relaxation": {"source": "a calculated one from the Materials Project", "space_group": "I-4", "cell": {"a": 7.878, "c": 15.311}, "sites": [["Sr", "4e", 0, 0, 0.1137], ["Sr", "4e", 0, 0, 0.3864], ["Sr", "4f", 0, 0.5, 0.1035], ["Sr", "4f", 0, 0.5, 0.6198], ["Cu", "8g", 0.2499, 0.2501, 0], ["C", "8g", 0.236, 0.2425, 0.2511], ["O", "8g", 0.0002, 0.251, 0.5086], ["O", "8g", 0.0002, 0.7495, 0.9905], ["O", "8g", 0.0778, 0.763, 0.7579], ["O", "8g", 0.1612, 0.738, 0.3174], ["O", "8g", 0.1919, 0.7333, 0.1709]]}}, "values": {"formation_energy_eV_per_atom": -2.208, "energy_above_hull_meV_per_atom": 23, "cohesive_energy_eV_per_atom": 5.46, "band_gap_eV": 0.54, "gap_is_direct": false, "least_direct_gap_eV": 1.26, "density_g_per_cm3": 4.81, "volume_Å3_per_atom": 12.68, "magnetic_order": "antiferromagnetic", "kind_of_order_is_decided_in_this_method": true, "net_moment_μB_per_formula_unit": 0.0, "dimensions_of_bonding": 3, "is_polar": false, "nearest_neighbours_Å": {"C–O": 1.28, "Cu–O": 1.95, "Sr–O": 2.5}, "neighbours": {"Sr1": "8 O (4 at 2.57 and 4 at 2.90 Å) [distorted SrO₈ cube; 4 more O at 3.36 Å]", "Sr2": "8 O (4 at 2.55 and 4 at 2.58 Å)", "Sr3": "8 O at 2.50 to 2.80 Å [2 more O at 3.27 Å]", "Cu": "6 O (4 at 1.95 and 2 at 2.71 Å) [CuO₄ square]", "C": "3 O (2 at 1.28 and 1 at 1.30 Å)", "O1": "1 C at 1.30 Å and 4 Sr (2 at 2.80 and 2 at 2.90 Å)", "O2": "2 Cu at 1.95 Å (171° apart) and 4 Sr at 2.50 to 2.70 Å", "O3": "1 C at 1.28 Å, 2 Sr at 2.55 and 2.63 Å and 1 Cu at 2.71 Å"}, "shortest_distances_of_other_pairs_Å": {"Sr–Cu": 3.15, "Sr–Sr": 3.36, "Cu–Cu": 3.89}, "lowest_mixture_of_other_formulas": [{"formula": "SrCO3", "space_group": "Pnma", "share_of_atoms": 0.556, "formation_energy_eV_per_atom": -2.464, "structure_is_from": "the Materials Project"}, {"formula": "SrCuO2", "space_group": "Cmcm", "share_of_atoms": 0.444, "formation_energy_eV_per_atom": -1.941, "structure_is_from": "the Materials Project"}], "energy_above_that_mixture_meV_per_atom": 23}, "notes_on_the_results": {"notes": ["DFT reaches this structure both by itself and after a learned potential has taken the relaxation's first steps. No distortion of lower symmetry was looked for, except any that an order of spins or orbitals brings, so the crystal may be unstable against one.", "The crystal's relaxation began in space group I-4 with 36 atoms in the primitive cell, and ended within 0.03 Å of the higher symmetry of space group I4/m.", "Through its 8 O, Sr1 shares faces with 2 Sr, edges with 4 Sr and 4 Cu, and corners with 8 Sr and 4 C. Through its 8 O, Sr2 shares faces with 1 Sr and 4 Cu, edges with 4 Sr, and corners with 4 Sr and 4 C. Through its 8 O, Sr3 shares faces with 1 Sr and 2 Cu, edges with 5 Sr and 2 Cu, and corners with 6 Sr and 4 C. Through its 6 O, Cu shares faces with 4 Sr, edges with 4 Sr, and corners with 4 Cu (Cu–O–Cu 171°) and 2 C. Through its 3 O, C shares corners with 8 Sr and 2 Cu.", "The formation energy is relative to fcc Sr (ferromagnetic in r²SCAN, unlike the real metal; the moments lower that metal by about 8 meV per Sr atom), fcc Cu, graphite and O₂ molecules.", "Another structure of this formula, one from the Materials Project in space group I-4, is level with the crystal, and has nearly the same volume.", "The band gap is indirect, from the zone-boundary point k = (0.5, 0.5, 0) to the zone-boundary point k = (0, 0, 1). The least direct gap lies at Γ. Here k is in the reciprocal axes of the conventional cell.", "Without a U, the gap in r²SCAN of a compound with moments on an open d shell can be several times too narrow."]}, "run_times": {"relaxation_and_ground_state": ["The learned potential PET-MAD, first guess at the structure, which DFT may not use (36 atoms): 24 s on 4 vCPUs (AMD EPYC).", "r²SCAN single point, 18 runs: from 13 s (36 atoms, 75 k-points, light settings) to 2.3 min (72 atoms, 64 k-points, spin-polarised, light settings) on 16 vCPUs (AMD EPYC), summing to 15 min.", "r²SCAN relaxation, 14 runs (36 atoms): from 34 s (32 k-points, spin-polarised, 5 steps) to 3.0 min (200 k-points, spin-polarised, 2 steps) on 16 vCPUs (AMD EPYC), summing to 23 min.", "r²SCAN single point, 2 runs (36 atoms, 75 k-points, spin-polarised, light settings): 1.8 to 8.7 min each on 16 vCPUs (AMD EPYC).", "r²SCAN single point with band energies, 2 runs (36 atoms, 5×5×5 k-mesh, spin-polarised): 2.1 min (bands at 74 k-points) and 2.5 min (bands at 111 k-points) on 16 vCPUs (AMD EPYC).", "Together these used 14 vCPU-hours."]}}